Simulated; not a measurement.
{"formula": "Pb2MnSnBr8", "space_group": "P2/m", "property": "electric field gradients and quadrupole couplings", "method": {"name": "r²SCAN+U+rVV10 (U = 1.7 eV on Mn)", "program": "dft", "known_error": "In our tests on 74 crystals, none a known magnet or with a U, 83 quadrupole couplings lay typically 10% from the measured ones, but small ones can be far off, and in four salts with nearly degenerate d orbitals Fe's Mössbauer splittings were mostly 1.6 to 3 times too large."}, "notes": ["The gradients are for atoms at rest. Vzz is the tensor's principal value of largest size. A coupling is the size of eQVzz/h, for the isotope's tabulated quadrupole moment Q (Stone, IAEA, INDC(NDS)-0833, 2021). A site's number counts its element's sites in the structure's order.", "Spin–orbit coupling is left out, which can move the gradients at and beside Pb and Sn. In our tests it moved some heavy elements' by next to nothing, and Bi's in Bi₂Se₃ by over half.", "We haven't compared a gradient at Pb with measurement, so the known error doesn't cover it.", "The gradients are those of the magnetic state, whose order, uneven filling of the orbitals or slight distortion can give a site a gradient or an asymmetry that the structure's symmetry forbids. Where it makes a site's atoms differ, the largest is given. An NQR line leaves out the hyperfine field of that order, which would split it.", "The remaining notes are on the crystal's structure and ground state.", "In our tests on five chlorides and bromides, the gap in r²SCAN with a U was up to 1.5 eV too narrow.", "With spin–orbit coupling a gap in r²SCAN+U+rVV10 is usually too narrow, so it needn't be nearer the real one than the gap without.", "r²SCAN+U+rVV10 can choose the wrong magnetic order, or give one to a crystal that really has none."], "caution": "Some of these results are doubtful; see the notes after them.", "structure": {"cell": {"a": 6.593, "b": 8.618, "c": 6.978, "beta": 90.33}, "sites": [["Pb", "2i", 0, 0.2392, 0], ["Mn", "1g", 0.5, 0, 0.5], ["Sn", "1h", 0.5, 0.5, 0.5], ["Br", "2m", 0.2775, 0, 0.8265], ["Br", "2n", 0.2549, 0.5, 0.8504], ["Br", "4o", 0.2614, 0.2284, 0.3592]], "relaxed_in": "r²SCAN+U+rVV10 (U = 1.7 eV on Mn)", "starting_structure": "a calculated one from the Alexandria database"}, "values": {"sites": {"Pb": {"Vzz_1e21_V_per_m2": 4.27, "asymmetry": 0.7}, "Mn": {"Vzz_1e21_V_per_m2": -0.58, "asymmetry": 0.99, "isotope": "55Mn", "quadrupole_coupling_size_MHz": 4.66, "highest_NQR_line_MHz": 1.24}, "Sn": {"Vzz_1e21_V_per_m2": 3.03, "asymmetry": 0.64}, "Br1": {"Vzz_1e21_V_per_m2": -18.6, "asymmetry": 0.97, "isotope": "79Br", "quadrupole_coupling_size_MHz": 139, "highest_NQR_line_MHz": 79.5}, "Br2": {"Vzz_1e21_V_per_m2": -17.1, "asymmetry": 0.72, "Vzz_axis": "at 80° to its shortest bond (to Sn)", "isotope": "79Br", "quadrupole_coupling_size_MHz": 128, "highest_NQR_line_MHz": 69.2}, "Br3": {"Vzz_1e21_V_per_m2": -19.4, "asymmetry": 0.25, "Vzz_axis": "at 82° to its shortest bond (to Mn)", "isotope": "79Br", "quadrupole_coupling_size_MHz": 145, "highest_NQR_line_MHz": 73.2}}}, "ground_state": {"method": "r²SCAN+U+rVV10", "program": "dft", "energy_above_hull_meV_per_atom": 56, "magnetic_order": "antiferromagnetic"}, "notes_on_the_results": {"notes": ["By Löwdin's projections, Br1's p orbital along the axis of Vzz holds 1.94 electrons, and the two across it 1.77 each on average; Br2's p orbital along the axis of Vzz holds 1.92 electrons, and the two across it 1.73 each on average; Br3's p orbital along the axis of Vzz holds 1.94 electrons, and the two across it 1.76 each on average. These counts move charge from anions to cations, so they compare only between sites with like neighbours, and to about 0.03 electron. In our tests an imbalance of under 0.2 electron followed the gradient poorly.", "Where the asymmetry is near 1, Vzz's sign and axis say little."]}, "run_times": {"this_property": ["r²SCAN+U+rVV10 single point with electric field gradients (24 atoms, 54 k-points, spin-polarised): 86 s on 16 vCPUs (Intel Xeon).", "r²SCAN+U+rVV10 single point (24 atoms, 54 k-points, spin-polarised): 89 s on 16 vCPUs (Intel Xeon).", "Together these used 47 vCPU-minutes."]}}